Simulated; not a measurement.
{"formula": "RbPbLaBr6", "space_group": "P-31c", "property": "Bader charges", "method": {"name": "r²SCAN+rVV10, with Bader's analysis of the density", "program": "our DFT code", "known_error": "In our tests on over 100 crystals, our DFT code's and VASP's mean charges of an element differed by 0.01 e in the median, and by about 0.3 e at most, in perchlorates, where our DFT code's match a calculation with all the electrons."}, "notes": ["A Bader charge is not an oxidation state: in a salt it's usually smaller, and in an alloy it also counts how the atoms share the space.", "Our own script averages the atoms' charges, and gives any maximum of the density on a bond between two like atoms of a non-metal or metalloid to those atoms.", "The values leave out spin–orbit coupling.", "The remaining notes are on the crystal's structure and ground state.", "Without spin–orbit coupling, the gap in r²SCAN+rVV10 of a halide of Tl or Pb is typically about 10% too narrow.", "With spin–orbit coupling a gap in r²SCAN+rVV10 is usually too narrow, so it needn't be nearer the real one than the gap without."], "structure": {"cell": {"a": 7.771, "c": 13.862}, "sites": [["Rb", "2b", 0, 0, 0], ["Pb", "2c", "1/3", "2/3", 0.25], ["La", "2d", "2/3", "1/3", 0.25], ["Br", "12i", 0.0072, 0.3747, 0.628]], "relaxed_in": "r²SCAN+rVV10", "starting_structure": "a calculated one from the Alexandria database"}, "values": {"mean_charges_e": {"Rb": 0.86, "Pb": 1.22, "La": 2.02, "Br": -0.68}, "mean_basin_volumes_Å3": {"Rb": 29.7, "Pb": 25.3, "La": 21.9, "Br": 44.9}}, "ground_state": {"method": "r²SCAN+rVV10", "program": "our DFT code", "energy_above_hull_meV_per_atom": 74, "magnetic_order": "none"}, "notes_on_the_results": {"notes": ["The basins leave out 4% of the cell, where the density is under 0.001 electrons per bohr³."]}, "run_times": {"this_property": ["Our DFT code, r²SCAN+rVV10 single point with Bader charges (18 atoms, 75 k-points): 15 s on 16 vCPUs (AMD EPYC)."]}}